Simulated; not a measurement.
{"formula": "Sc3AgAu2", "space_group": "P-3m1", "property": "orbital make-up of the electronic states", "method": {"name": "r²SCAN, with Löwdin's projections of the states", "program": "our DFT code", "known_error": "In our tests on 61 crystals, our DFT code and VASP agreed within 0.05 eV on a centre and 1 point on a share nine times in ten, but another choice of orbitals often changes a share by 10 to 60% of itself, and typically moves a centre by 0.1 eV, or by 0.3 for an early metal's d and 0.7 for a metal's p."}, "notes": ["Our DFT code projects the states on free atoms' orbitals, made orthogonal by Löwdin's method, and our own script averages over energy, so counts and shares are approximate.", "A shell's centre is the mean energy of the middle 80% of its filled states, over all its element's atoms, and its marks are the means around their 10% and 90% points. Its count includes its share of the bonds, so a formally empty shell has one too.", "Energies are from the Fermi level, and states are counted down to −12 eV, or −17 for Sc 3d. A shell may have gaps between its marks, so its centre is a mean and needn't be a level. Weight in a distant band can pull a mark far out, and the centre too.", "Densities of states are of both spins, and are converged to about 5%, except beside narrow peaks and in dips. Those at the Fermi level are averaged over about 0.1 eV, so beside a steep edge they take in its tail.", "The rest of the states lies in shells that aren't named, such as most elements' outer s, or in no orbital, as between the atoms. Most metals' empty p shells aren't projected on, so their neighbours' counts and shares take in part of that weight.", "The d shell of Sc is wide enough to take in part of the neighbours' states, so its weight in the filled states and at the Fermi level can be too high.", "These states are calculated without spin–orbit coupling, which would split Au 5d."], "values": {"filled_shells": {"Sc 3d": {"electrons_per_atom": 1.9, "centre_eV": -2.23, "lower_mark_eV": -5.7, "upper_mark_eV": -0.2}, "Ag 4d": {"electrons_per_atom": 9.7, "centre_eV": -5.39, "lower_mark_eV": -6.0, "upper_mark_eV": -4.4}, "Au 5d": {"electrons_per_atom": 9.6, "centre_eV": -5.22, "lower_mark_eV": -5.9, "upper_mark_eV": -4.3}}, "states_at_the_fermi_level_per_eV_per_atom": 0.64, "mean_states_per_eV_per_atom_in_ranges_from_the_fermi_level": {"−1.5 to 0 eV": 0.57, "−0.3 to 0 eV": 0.62, "0 to 0.3 eV": 0.72, "0 to 1.5 eV": 1.13}, "shares_at_the_fermi_level_percent": {"Sc 3d": 64, "Au 5d": 5, "Ag 4d": 2, "the rest": 29}, "states_at_the_fermi_level_per_eV_per_atom_of_its_element": {"Sc 3d": 0.82, "Ag 4d": 0.065, "Au 5d": 0.09}}, "structure": {"cell": {"a": 4.793, "c": 11.773}, "sites": [["Sc", "2c", 0, 0, 0.247], ["Sc", "2d", "1/3", "2/3", 0.0788], ["Sc", "2d", "1/3", "2/3", 0.5808], ["Ag", "2d", "1/3", "2/3", 0.3282], ["Au", "1a", 0, 0, 0], ["Au", "1b", 0, 0, 0.5], ["Au", "2d", "1/3", "2/3", 0.8217]], "relaxed_in": "r²SCAN", "starting_structure": "a calculated one from the Alexandria database"}, "ground_state": {"method": "r²SCAN", "program": "our DFT code", "energy_above_hull_meV_per_atom": 7, "magnetic_order": "none"}, "notes_on_the_results": {"notes": ["Within 1.5 eV of the Fermi level the density of states, per eV and atom and averaged over about 0.1 eV, is highest (1.81) at +0.65 eV. It stays above half of that from +0.28 to +0.83 eV. Within 1.5 eV of the Fermi level it is lowest (0.25) at the lower end of that range."]}, "run_times": {"this_property": ["Our DFT code, r²SCAN single point with density of states (12 atoms, 243 k-points, 1,536-point k-mesh for the density of states): 18 s on 16 vCPUs (AMD EPYC)."]}}